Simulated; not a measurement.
{"formula": "Cu2ScSe3", "space_group": "C2/m", "property": "band gap", "method": {"name": "HSE06, without phonons or spin–orbit coupling", "program": "dft", "known_error": "In our tests HSE06 closed several narrow gaps, of up to 0.3 eV, and an optical one of 0.75 eV. A zero can also be false where the real crystal has a lower symmetry."}, "notes": ["The calculation keeps the crystal's symmetry, so it could miss a gap that needs orbitals or charges to order, or atoms to pair."], "values": {"band_gap_eV": 0.0}, "structure": {"cell": {"a": 19.442, "b": 3.809, "c": 6.838, "beta": 96.58}, "sites": [["Cu", "4i", 0.0437, 0, 0.1684], ["Cu", "4i", 0.2918, 0, 0.5698], ["Sc", "4i", 0.3468, 0, 0.9661], ["Se", "4i", 0.0818, 0, 0.8412], ["Se", "4i", 0.2464, 0, 0.2267], ["Se", "4i", 0.4141, 0, 0.6439]], "relaxed_in": "r²SCAN", "starting_structure": "a calculated one from the Alexandria database"}, "ground_state": {"method": "r²SCAN", "program": "dft", "energy_above_hull_meV_per_atom": 48, "band_gap_eV": 0.0, "magnetic_order": "none"}, "run_times": {"this_property": ["HSE06 single point with band energies (12 atoms, 64 k-points, bands at 8 k-points): 35 s on 16 vCPUs (AMD EPYC 9R45).", "HSE06 single point (12 atoms, 64 k-points): 31 s on 16 vCPUs (AMD EPYC).", "Together these used 18 vCPU-minutes."]}}